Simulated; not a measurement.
{"formula": "LiGe", "space_group": "I4_1/amd", "property": "surface energy and work function", "of": {"face": "(1 0 1)", "termination": "Ge, with Ge at 0.30 Å and Li at 0.65 Å beneath it as cut"}, "method": {"name": "r²SCAN on a slab", "program": "dft"}, "notes": ["The slab is bare and stoichiometric. A learned potential (PET-OMat) chose its cut and starting positions, from which r²SCAN relaxed it.", "The remaining notes are on the crystal's structure and ground state.", "A real form can lie above another if it is made at high pressure or temperature. DFT can also misrank two forms, as r²SCAN puts rutile above anatase, and hcp Co above bcc."], "caution": "Some of these results are doubtful; see the notes after them.", "values": {"surface_energy_J_per_m2": null, "work_function_eV": null}, "structure": {"origin_choice": 2, "cell": {"a": 4.029, "c": 23.198}, "sites": [["Li", "4a", 0, 0.75, 0.125], ["Li", "8e", 0, 0.25, 0.0373], ["Ge", "4b", 0, 0.25, 0.375], ["Ge", "8e", 0, 0.25, 0.2009]], "relaxed_in": "r²SCAN", "starting_structure": "a calculated one from the Materials Project", "slab": {"atoms": 36, "thickness_A": 11.9, "surface_cell": {"a": 4.03, "b": 11.94, "gamma": 99.7}}}, "ground_state": {"method": "r²SCAN", "program": "dft", "energy_above_hull_meV_per_atom": 34, "magnetic_order": "none"}, "notes_on_the_results": {"notes": ["More than 3.5 Å below the face, neighbouring atoms move 2.9 Å against each other as the slab relaxes, so it may no longer be a piece of this crystal. So its figures are unreliable, and none is given as a value.", "The cut breaks 37.9 Li–Ge (2.68 to 2.86 Å), 10.5 Ge–Ge (2.68 to 3.04 Å) and 6.3 Li–Li (2.66 to 2.86 Å) bonds per nm², for the two new faces together.", "The remaining notes are on the crystal's structure and ground state.", "The crystal lies 34 meV per atom above another structure of this formula, a measured one (COD 4030886) in space group I4_1/a."], "on_the_method": {"known_error": "None applies, since it gives no value."}}, "run_times": {"this_property": ["The learned potential PET-OMat, first guess at the structure, which DFT may not use (12 atoms): 8 s on 4 vCPUs (AMD EPYC).", "The learned potential PET-OMat, screening and relaxations of candidate slabs, 3 runs (at most 112 atoms): from 54 s (1 face) to 6.3 min (14 faces) on 16 vCPUs, summing to 8.2 min.", "r²SCAN relaxation in a fixed cell, 4 runs (cell with vacuum): from 5 s (12 atoms, 81 k-points, 4 steps) to 55 s (36 atoms, 36 k-points, 12 steps) on 16 vCPUs (AMD EPYC), summing to 2.2 min.", "r²SCAN single point (12 atoms, 196 k-points, cell with vacuum): 28 s on 4 vCPUs (Intel Xeon).", "r²SCAN single point, 6 runs: from 17 s (12 atoms, 1,330 k-points) to 88 s (36 atoms, 70 k-points, cell with vacuum) on 16 vCPUs, summing to 4.8 min.", "Together these used 4.1 vCPU-hours.", "These runs were for 4 cuts of its faces together."]}}